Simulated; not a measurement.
{"series": "Ions by the loss of OH from M(NMe2)2(OH), in the gas", "what_changes": "the central atom, M", "about": "These values are gathered from the members' own records, and the series may have further members that aren't given here. A pair of members is compared in the methods that have both. The methods disagree on it if two put it in opposite orders, each by more than any stated margin, and it's otherwise too close to tell if one is within that margin. Signs are counted likewise. A percentage is null where the mean size is within the margin. Agreement between methods doesn't show that they're right.", "quantities": [{"quantity": "the threshold at 0 K of dissociative attachment, with the electron on what is lost, in eV", "methods_and_checks": ["A threshold is the least energy that an electron has to bring for the parts at rest, with no barrier or resonance calculated, and a negative one means that the step gives out energy. Single points in PySCF, in a triple-zeta basis with diffuse functions (quadruple zeta for CCSD(T)), on ωB97X-D3(BJ) structures, with a shared spin–orbit shift and, unless the value is vertical, zero-point energy. A member may never have been made. Each ion has the lowest form that any start reached. Other isomers weren't searched for, and may lie lower. Thresholds of attachment aren't checked against measurements."], "members": [{"member": "e⁻ + Sc(NMe2)2(OH) → Sc(NMe2)2 + OH⁻", "ωB97M-V": 3.89, "PBE0-D3(BJ)": 3.78, "r²SCAN-D4": 3.79, "B2GP-PLYP-D3(BJ)": 3.85, "CCSD(T)": 3.87}, {"member": "e⁻ + Y(NMe2)2(OH) → Y(NMe2)2 + OH⁻", "ωB97M-V": 3.74, "PBE0-D3(BJ)": 3.59, "r²SCAN-D4": 3.58, "B2GP-PLYP-D3(BJ)": 3.62, "CCSD(T)": 3.63}, {"member": "e⁻ + La(NMe2)2(OH) → La(NMe2)2 + OH⁻", "ωB97M-V": 3.57, "PBE0-D3(BJ)": 3.41, "r²SCAN-D4": 3.4, "B2GP-PLYP-D3(BJ)": 3.4, "CCSD(T)": 3.37}, {"member": "e⁻ + Ti(NMe2)2(OH) → Ti(NMe2)2 + OH⁻", "ωB97M-V": 3.57, "PBE0-D3(BJ)": 3.52, "r²SCAN-D4": 3.56, "B2GP-PLYP-D3(BJ)": 3.57}, {"member": "e⁻ + Zr(NMe2)2(OH) → Zr(NMe2)2 + OH⁻", "note": "The methods disagree on the spin of Zr(NMe2)2: the triplet is lower in r²SCAN-D4, by up to 0.03 eV. The relaxed Zr(NMe2)2 is taken as the singlet in every method. In ωB97M-V, Zr(NMe2)2 is a mixture of spins (⟨S²⟩ is 0.52, against 0.00 for a pure singlet), and no energy is corrected for that.", "ωB97M-V": 3.89, "PBE0-D3(BJ)": 3.92, "r²SCAN-D4": 3.9, "B2GP-PLYP-D3(BJ)": 3.94}, {"member": "e⁻ + Hf(NMe2)2(OH) → Hf(NMe2)2 + OH⁻", "ωB97M-V": 3.65, "PBE0-D3(BJ)": 3.86, "r²SCAN-D4": 4.11, "B2GP-PLYP-D3(BJ)": 3.7}, {"member": "e⁻ + Si(NMe2)2(OH) → Si(NMe2)2 + OH⁻", "ωB97M-V": 1.61, "PBE0-D3(BJ)": 1.9, "r²SCAN-D4": 1.99, "B2GP-PLYP-D3(BJ)": 1.72, "CCSD(T)": 1.65}], "agreement": {"margin": 0.05, "all methods": {"on_each_member's_sign": {"agree": 7, "disagree": 0}, "on_each_pair's_order": {"agree": 15, "disagree": 3, "too_close_to_tell": 3}}, "PBE0-D3(BJ) against ωB97M-V": {"on_each_member's_sign": {"agree": 7, "disagree": 0}, "on_each_pair's_order": {"agree": 17, "disagree": 2, "too_close_to_tell": 2}, "mean_difference": 0.00857, "mean_absolute_difference_as_percent_of_the_mean_size": 4.2, "mean_absolute_difference_in_changes_between_members_as_percent_of_their_mean_size": 28.9}, "r²SCAN-D4 against ωB97M-V": {"on_each_member's_sign": {"agree": 7, "disagree": 0}, "on_each_pair's_order": {"agree": 15, "disagree": 3, "too_close_to_tell": 3}, "mean_difference": 0.0586, "mean_absolute_difference_as_percent_of_the_mean_size": 5.4, "mean_absolute_difference_in_changes_between_members_as_percent_of_their_mean_size": 40.3}, "B2GP-PLYP-D3(BJ) against ωB97M-V": {"on_each_member's_sign": {"agree": 7, "disagree": 0}, "on_each_pair's_order": {"agree": 17, "disagree": 1, "too_close_to_tell": 3}, "mean_difference": -0.0171, "mean_absolute_difference_as_percent_of_the_mean_size": 2.3, "mean_absolute_difference_in_changes_between_members_as_percent_of_their_mean_size": 16.6}, "CCSD(T) against ωB97M-V": {"on_each_member's_sign": {"agree": 4, "disagree": 0}, "on_each_pair's_order": {"agree": 6, "disagree": 0}, "mean_difference": -0.0725, "mean_absolute_difference_as_percent_of_the_mean_size": 2.9, "mean_absolute_difference_in_changes_between_members_as_percent_of_their_mean_size": 11.6}}}, {"quantity": "the threshold at 0 K of dissociative ionisation, in eV", "methods_and_checks": ["A threshold is the least energy that an electron has to bring for the parts at rest, with no barrier or resonance calculated, and a negative one means that the step gives out energy. Single points in PySCF, in a triple-zeta basis with diffuse functions (quadruple zeta for CCSD(T)), on ωB97X-D3(BJ) structures, with a shared spin–orbit shift and, unless the value is vertical, zero-point energy. A member may never have been made. Each ion has the lowest form that any start reached. Other isomers weren't searched for, and may lie lower. The check that follows covers only the members that are marked as within it. On 16 measured thresholds of dissociative ionisation (of halomethanes, three hydrides and three carbonyls), ωB97M-V is off by a mean of 0.25 eV (2.1%), which passes the limit of 3% that was set beforehand, as do its trends."], "members": [{"member": "e⁻ + Sc(NMe2)2(OH) → Sc(NMe2)2⁺ + OH + 2 e⁻", "ωB97M-V": 10.86, "PBE0-D3(BJ)": 10.66, "r²SCAN-D4": 10.62, "B2GP-PLYP-D3(BJ)": 10.89, "CCSD(T)": 11.03}, {"member": "e⁻ + Y(NMe2)2(OH) → Y(NMe2)2⁺ + OH + 2 e⁻", "ωB97M-V": 10.56, "PBE0-D3(BJ)": 10.34, "r²SCAN-D4": 10.33, "B2GP-PLYP-D3(BJ)": 10.53, "CCSD(T)": 10.64}, {"member": "e⁻ + La(NMe2)2(OH) → La(NMe2)2⁺ + OH + 2 e⁻", "ωB97M-V": 9.81, "PBE0-D3(BJ)": 9.61, "r²SCAN-D4": 9.61, "B2GP-PLYP-D3(BJ)": 9.76, "CCSD(T)": 9.79}, {"member": "e⁻ + Ti(NMe2)2(OH) → Ti(NMe2)2⁺ + OH + 2 e⁻", "ωB97M-V": 10.98, "PBE0-D3(BJ)": 10.83, "r²SCAN-D4": 10.95, "B2GP-PLYP-D3(BJ)": 10.97}, {"member": "e⁻ + Zr(NMe2)2(OH) → Zr(NMe2)2⁺ + OH + 2 e⁻", "ωB97M-V": 11.08, "PBE0-D3(BJ)": 10.9, "r²SCAN-D4": 10.94, "B2GP-PLYP-D3(BJ)": 11.01}, {"member": "e⁻ + Hf(NMe2)2(OH) → Hf(NMe2)2⁺ + OH + 2 e⁻", "ωB97M-V": 11.23, "PBE0-D3(BJ)": 11.05, "r²SCAN-D4": 11.16, "B2GP-PLYP-D3(BJ)": 11.16}, {"member": "e⁻ + Si(NMe2)2(OH) → Si(NMe2)2⁺ + OH + 2 e⁻", "ωB97M-V": 10.88, "PBE0-D3(BJ)": 10.82, "r²SCAN-D4": 10.83, "B2GP-PLYP-D3(BJ)": 10.83, "CCSD(T)": 10.96}], "agreement": {"margin": 0.05, "all methods": {"on_each_member's_sign": {"agree": 7, "disagree": 0}, "on_each_pair's_order": {"agree": 18, "disagree": 1, "too_close_to_tell": 2}}, "PBE0-D3(BJ) against ωB97M-V": {"on_each_member's_sign": {"agree": 7, "disagree": 0}, "on_each_pair's_order": {"agree": 19, "disagree": 0, "too_close_to_tell": 2}, "mean_difference": -0.17, "mean_absolute_difference_as_percent_of_the_mean_size": 1.6, "mean_absolute_difference_in_changes_between_members_as_percent_of_their_mean_size": 11.1}, "r²SCAN-D4 against ωB97M-V": {"on_each_member's_sign": {"agree": 7, "disagree": 0}, "on_each_pair's_order": {"agree": 19, "disagree": 0, "too_close_to_tell": 2}, "mean_difference": -0.137, "mean_absolute_difference_as_percent_of_the_mean_size": 1.3, "mean_absolute_difference_in_changes_between_members_as_percent_of_their_mean_size": 20.7}, "B2GP-PLYP-D3(BJ) against ωB97M-V": {"on_each_member's_sign": {"agree": 7, "disagree": 0}, "on_each_pair's_order": {"agree": 19, "disagree": 0, "too_close_to_tell": 2}, "mean_difference": -0.0357, "mean_absolute_difference_as_percent_of_the_mean_size": 0.4, "mean_absolute_difference_in_changes_between_members_as_percent_of_their_mean_size": 8.1}, "CCSD(T) against ωB97M-V": {"on_each_member's_sign": {"agree": 4, "disagree": 0}, "on_each_pair's_order": {"agree": 5, "disagree": 0, "too_close_to_tell": 1}, "mean_difference": 0.0775, "mean_absolute_difference_as_percent_of_the_mean_size": 0.8, "mean_absolute_difference_in_changes_between_members_as_percent_of_their_mean_size": 16.2}}}, {"quantity": "the threshold at 0 K of dissociative attachment, with the electron on what remains, in eV", "methods_and_checks": ["A threshold is the least energy that an electron has to bring for the parts at rest, with no barrier or resonance calculated, and a negative one means that the step gives out energy. Single points in PySCF, in a triple-zeta basis with diffuse functions (quadruple zeta for CCSD(T)), on ωB97X-D3(BJ) structures, with a shared spin–orbit shift and, unless the value is vertical, zero-point energy. A member may never have been made. Each ion has the lowest form that any start reached. Other isomers weren't searched for, and may lie lower. Thresholds of attachment aren't checked against measurements."], "members": [{"member": "e⁻ + Sc(NMe2)2(OH) → Sc(NMe2)2⁻ + OH", "ωB97M-V": 4.98, "PBE0-D3(BJ)": 4.87, "r²SCAN-D4": 4.97, "B2GP-PLYP-D3(BJ)": 5.02, "CCSD(T)": 4.85}, {"member": "e⁻ + Y(NMe2)2(OH) → Y(NMe2)2⁻ + OH", "ωB97M-V": 4.68, "PBE0-D3(BJ)": 4.55, "r²SCAN-D4": 4.61, "B2GP-PLYP-D3(BJ)": 4.67, "CCSD(T)": 4.5}, {"member": "e⁻ + La(NMe2)2(OH) → La(NMe2)2⁻ + OH", "ωB97M-V": 4.68, "PBE0-D3(BJ)": 4.47, "r²SCAN-D4": 4.57, "B2GP-PLYP-D3(BJ)": 4.57, "CCSD(T)": 4.41}, {"member": "e⁻ + Ti(NMe2)2(OH) → Ti(NMe2)2⁻ + OH", "note": "In the reference determinant of B2GP-PLYP-D3(BJ), Ti(NMe2)2⁻ is a mixture of spins (⟨S²⟩ is 1.41, against 0.75 for a pure doublet), which makes B2GP-PLYP-D3(BJ) less sure.", "ωB97M-V": 4.88, "PBE0-D3(BJ)": 4.85, "r²SCAN-D4": 4.99, "B2GP-PLYP-D3(BJ)": 5.14}, {"member": "e⁻ + Zr(NMe2)2(OH) → Zr(NMe2)2⁻ + OH", "note": "In the reference determinant of B2GP-PLYP-D3(BJ), Zr(NMe2)2⁻ is a mixture of spins (⟨S²⟩ is 0.98, against 0.75 for a pure doublet), which makes B2GP-PLYP-D3(BJ) less sure.", "ωB97M-V": 5.24, "PBE0-D3(BJ)": 5.18, "r²SCAN-D4": 5.2, "B2GP-PLYP-D3(BJ)": 5.35}, {"member": "e⁻ + Hf(NMe2)2(OH) → Hf(NMe2)2⁻ + OH", "ωB97M-V": 5.45, "PBE0-D3(BJ)": 5.35, "r²SCAN-D4": 5.47, "B2GP-PLYP-D3(BJ)": 5.5}], "agreement": {"margin": 0.05, "all methods": {"on_each_member's_sign": {"agree": 6, "disagree": 0}, "on_each_pair's_order": {"agree": 13, "disagree": 1, "too_close_to_tell": 1}}, "PBE0-D3(BJ) against ωB97M-V": {"on_each_member's_sign": {"agree": 6, "disagree": 0}, "on_each_pair's_order": {"agree": 13, "disagree": 0, "too_close_to_tell": 2}, "mean_difference": -0.107, "mean_absolute_difference_as_percent_of_the_mean_size": 2.1, "mean_absolute_difference_in_changes_between_members_as_percent_of_their_mean_size": 19.9}, "r²SCAN-D4 against ωB97M-V": {"on_each_member's_sign": {"agree": 6, "disagree": 0}, "on_each_pair's_order": {"agree": 13, "disagree": 0, "too_close_to_tell": 2}, "mean_difference": -0.0167, "mean_absolute_difference_as_percent_of_the_mean_size": 1.2, "mean_absolute_difference_in_changes_between_members_as_percent_of_their_mean_size": 24.9}, "B2GP-PLYP-D3(BJ) against ωB97M-V": {"on_each_member's_sign": {"agree": 6, "disagree": 0}, "on_each_pair's_order": {"agree": 13, "disagree": 1, "too_close_to_tell": 1}, "mean_difference": 0.0567, "mean_absolute_difference_as_percent_of_the_mean_size": 1.9, "mean_absolute_difference_in_changes_between_members_as_percent_of_their_mean_size": 39.4}, "CCSD(T) against ωB97M-V": {"on_each_member's_sign": {"agree": 3, "disagree": 0}, "on_each_pair's_order": {"agree": 2, "disagree": 0, "too_close_to_tell": 1}, "mean_difference": -0.193, "mean_absolute_difference_as_percent_of_the_mean_size": 4.0, "mean_absolute_difference_in_changes_between_members_as_percent_of_their_mean_size": 46.7}}}]}